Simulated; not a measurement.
{"formula": "Na2CeAu2Se4", "space_group": "C2/m", "property": "relaxed structure and formation energy", "method": {"name": "r²SCAN", "program": "dft", "known_error": "On compounds other than oxides and halides in our tests, it missed measured formation enthalpies by 0.06 eV per atom and volumes by 1.6% on average. Its competing phases and elements may have used any of our builds. Put on one zero, their energies agreed within 0.13 meV per atom in nine of ten, but about one magnetic run in fifty ended in another state."}, "notes": ["A learned potential took the relaxation's first steps, and DFT finished it. No distortion of lower symmetry was looked for, except any that an order of spins or orbitals brings, so the crystal may be unstable against one.", "The values with spin–orbit coupling rest on a further run, with no atom moved and the spins started along c. All the others leave it out.", "The hull is built from a list of measured and predicted phases of these elements, in the same method. Most of those were relaxed by a learned potential and then loosely by DFT, which in a few left the potential's cell as it was.", "In our tests the cohesive energies of 22 transition metals missed by 0.4 eV per atom on average, and a compound carries its elements' errors in proportion.", "A label such as Se1 counts that element's sites, in the structure's order.", "The formation energy is relative to bcc Na, fcc Ce, fcc Au and trigonal Se.", "Our list of phases has no other structure of this formula, so none was compared.", "r²SCAN leaves the 4f electron of trivalent Ce at the Fermi level, which can make an insulator a metal. A partly filled 4f shell has several states in r²SCAN, and a calculation can end in one that is up to 0.1 eV per atom above the lowest.", "r²SCAN can give a metal moments that are too large, or that the real one lacks, and can choose the wrong order.", "The moment on Ce is the spin alone, without the orbital moment, which opposes the spin and is usually larger."], "caution": "Some of these results are doubtful; see the notes after them.", "structure": {"cell": {"a": 15.083, "b": 4.086, "c": 7.707, "beta": 112.88}, "sites": [["Na", "4i", 0.1181, 0, 0.5611], ["Ce", "2a", 0, 0, 0], ["Au", "4i", 0.2918, 0, 0.9354], ["Se", "4i", 0.2079, 0, 0.2579], ["Se", "4i", 0.4767, 0, 0.2458]], "relaxed_in": "r²SCAN", "before_relaxation": {"source": "a calculated one from the Alexandria database", "space_group": "C2/m", "cell": {"a": 15.001, "b": 4.164, "c": 7.66, "beta": 112.84}, "sites": [["Na", "4i", 0.1287, 0, 0.5805], ["Ce", "2a", 0, 0, 0], ["Au", "4i", 0.3146, 0, 0.9729], ["Se", "4i", 0.2066, 0, 0.248], ["Se", "4i", 0.486, 0, 0.2557]]}}, "values": {"formation_energy_eV_per_atom": -1.072, "energy_above_hull_meV_per_atom": 81, "cohesive_energy_eV_per_atom": 3.64, "band_gap_eV": 0.0, "states_at_fermi_level_per_eV_per_atom": 0.64, "unenhanced_sommerfeld_coefficient_mJ_per_K2_per_mol_of_atoms": 1.52, "density_g_per_cm3": 6.8, "volume_Å3_per_atom": 24.31, "magnetic_order": "antiferromagnetic", "kind_of_order_is_decided_in_this_method": true, "net_moment_μB_per_formula_unit": 0.0, "formation_energy_with_spin_orbit_eV_per_atom": -1.072, "band_gap_with_spin_orbit_eV": 0.0, "states_at_fermi_level_with_spin_orbit_per_eV_per_atom": 0.65, "dimensions_of_bonding": 3, "is_polar": false, "nearest_neighbours_Å": {"Au–Se": 2.53, "Ce–Se": 2.9, "Na–Au": 3.05}, "neighbours": {"Na": "1 Au at 3.05 Å, 7 Se at 3.12 to 3.26 Å and 1 Na at 3.31 Å", "Ce": "6 Se (4 at 2.90 and 2 at 2.99 Å) [CeSe₆ octahedron, angles 86 to 94°]", "Au": "4 Se (2 at 2.53, 1 at 2.88 and 1 at 3.20 Å), 2 Au at 2.78 Å and 1 Na at 3.05 Å [AuSe₄, with angles of 84, 105, 108 and 123°]", "Se1": "3 Au (2 at 2.53 and 1 at 3.20 Å, the nearest two 108° apart), 1 Ce at 2.99 Å and 3 Na (1 at 3.12 and 2 at 3.19 Å)", "Se2": "1 Au at 2.88 Å, 2 Ce at 2.90 Å and 4 Na (2 at 3.18 and 2 at 3.26 Å)"}, "shortest_distances_of_other_pairs_Å": {"Ce–Au": 3.61, "Na–Ce": 3.99}, "lowest_mixture_of_other_formulas": [{"formula": "NaCeSe2", "space_group": "R-3m", "share_of_atoms": 0.444, "formation_energy_eV_per_atom": -1.978, "structure_is_from": "the Materials Project"}, {"formula": "NaAuSe", "space_group": "Pnma", "share_of_atoms": 0.333, "formation_energy_eV_per_atom": -0.735, "structure_is_from": "OQMD"}, {"formula": "AuSe", "space_group": "C2/m", "share_of_atoms": 0.222, "formation_energy_eV_per_atom": -0.132, "structure_is_from": "the Materials Project"}], "energy_above_that_mixture_meV_per_atom": 81}, "notes_on_the_results": {"notes": ["The states at the Fermi level are averaged over about 0.1 eV. Its bands overlap so little that this average may be what gives it most of them, so they and the Sommerfeld coefficient are only rough.", "Through its 7 Se, Na shares faces with 3 Na and 1 Ce, edges with 4 Na, 1 Ce and 3 Au, and corners with 6 Ce and 7 Au. Through its 6 Se, Ce shares faces with 2 Na, edges with 2 Na, 2 Ce and 4 Au, and corners with 12 Na and 2 Au. Through its 4 Se, Au shares edges with 3 Na, 2 Ce and 2 Au, and corners with 7 Na, 1 Ce and 2 Au (Au–Se–Au 108°).", "Any gap is under 0.05 eV, as the valence and conduction bands touch or nearly do."]}, "run_times": {"relaxation_and_ground_state": ["The learned potential PET-MAD, first guess at the structure, which DFT may not use (9 atoms): 13 s on 4 vCPUs (AMD EPYC).", "r²SCAN single point, 2 runs (9 atoms): 14 s (160 k-points, light settings) and 25 s (48 k-points, spin-polarised) on 4 vCPUs (Intel Xeon).", "r²SCAN single point, 20 runs (spin-polarised): from 11 s (9 atoms, 160 k-points, light settings) to 1.8 min (18 atoms, 216 k-points) on 16 vCPUs, summing to 11 min.", "r²SCAN relaxation, 3 runs (spin-polarised): from 40 s (9 atoms, 200 k-points, 8 steps) to 2.7 min (18 atoms, 120 k-points, 9 steps) on 16 vCPUs (Intel Xeon), summing to 4.9 min.", "r²SCAN single point (18 atoms, 96 k-points, spin-polarised, light settings): 88 s on 16 vCPUs (Intel Xeon).", "r²SCAN single point with band energies (18 atoms, 216 k-points, bands at 260 k-points, spin-polarised): 99 s on 16 vCPUs (AMD EPYC).", "r²SCAN single point with density of states (18 atoms, 48 k-points, 384-point k-mesh for the density of states, spin-polarised): 2.0 min on 16 vCPUs (Intel Xeon).", "r²SCAN+SOC single point with density of states (18 atoms, 48 k-points, 384-point k-mesh for the density of states): 9.3 min on 16 vCPUs (Intel Xeon).", "Together these used 8.0 vCPU-hours."]}}